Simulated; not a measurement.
{"formula": "SrCu3Pd4O12", "space_group": "Im-3", "property": "Bader charges", "method": {"name": "r²SCAN+U (U = 3 eV on Cu), with Bader's analysis of the density", "program": "our DFT code", "known_error": "In our tests on over 100 crystals, our DFT code's and VASP's mean charges of an element differed by 0.01 e in the median, and by about 0.3 e at most, in perchlorates, where our DFT code's match a calculation with all the electrons."}, "notes": ["A Bader charge is not an oxidation state: in a salt it's usually smaller, and in an alloy it also counts how the atoms share the space.", "Our own script averages the atoms' charges, and gives any maximum of the density on a bond between two like atoms of a non-metal or metalloid to those atoms.", "Electrons between the atoms, as in an electride, count as an atom's unless the density has a maximum there.", "The remaining notes are on the crystal's structure and ground state.", "r²SCAN+U can choose the wrong magnetic order, or give one to a crystal that really has none."], "caution": "The crystal's structure or ground state is in some doubt; see the notes after the results.", "values": {"mean_charges_e": {"Sr": 1.63, "Cu": 1.25, "Pd": 1.51, "O": -0.95}, "mean_basin_volumes_Å3": {"Sr": 14.0, "Cu": 9.5, "Pd": 10.8, "O": 10.4}}, "structure": {"cell": {"a": 7.496}, "sites": [["Sr", "2a", 0, 0, 0], ["Cu", "6b", 0, 0.5, 0.5], ["Pd", "8c", 0.25, 0.25, 0.25], ["O", "24g", 0, 0.1734, 0.3101]], "relaxed_in": "r²SCAN+U (U = 3 eV on Cu)", "starting_structure": "a calculated one from the Alexandria database"}, "ground_state": {"method": "r²SCAN+U", "program": "our DFT code", "energy_above_hull_meV_per_atom": 10, "magnetic_order": "ferromagnetic", "kind_of_order_is_decided_in_this_method": false}, "notes_on_the_results": {"notes": ["The remaining notes are on the crystal's structure and ground state.", "The magnetic order is undecided, since the lowest states are too close to rank with confidence.", "The crystal comes out as a metal with its U, which suits insulators: a U favours moments, and an order of charges or orbitals that would open a gap can be missed."]}, "run_times": {"this_property": ["Our DFT code, r²SCAN+U single point with Bader charges (20 atoms, 8×8×8 k-mesh, spin-polarised): 26 s on 16 vCPUs (AMD EPYC)."]}}